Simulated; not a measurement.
{"material": "amorphous HfAl₂O₅", "defect": "V in place of Hf", "method": "These results are calculated by density functional theory, in the hybrid HSE06 unless a key names another functional. The film is modelled by 6 periodic cells, with no surface, which were chosen from 8 for a low energy and a wide gap. First the learned potential PET-MAD-S 1.6 quenched them from the melt at about 70 K/ps, with springs to keep hot anions from pairing. r²SCAN then aged each by keeping whichever of over 100 local disturbances lowered it, and r²SCAN+rVV10 relaxed it to zero stress. Plain r²SCAN then relaxed its atoms once more. Each site is a random Hf atom of a cell. The film only relaxes about the defect, and isn't melted or annealed with it, so an impurity that was there during growth may be bonded otherwise. Our plane-wave PAW DFT code relaxed each charge at fixed volume and spin, first in r²SCAN (500 eV) from distorted starts and from the neighbouring charges' structures, and then in HSE06 (450 eV) from the best of those, at the k-point (¼, ¼, ¼), with Γ too for the band edges. Spin–orbit coupling and zero-point motion are left out. Charged cells have Kumagai and Oba's correction, and vertical levels that of Gake et al., both in our own code, with the film's dielectric constants from perturbation theory in r²SCAN, at Γ in one to three of its cells.", "known_error": "In our tests, mostly on vacancies, H and main-group guests in oxides and nitrides, a site's thermodynamic level in HSE06 moved by 0.05 eV in VASP at the same structures (root mean square), by 0.2 in a cell four times as large, and by 0.2 with 60% more starts, which moved a mean of six sites by 0.1. Most hardly moved, and a few by 1 eV or more. Those starts moved HSE06's vertical levels by 0.4 eV, and formation energies in both HSE06 and r²SCAN by 0.2, apart from two sites in Si₃N₄. Where we compared them, HSE06's gaps of such cells lay from about 1.5 eV under measured ones (SiO₂ and AlN) to about 1 over (Nb₂O₅), so whether a level near an edge is in a real film's gap isn't settled.", "check_against_measurements": "In HSE06, eleven vertical levels in amorphous oxides were 0.9 eV from measured absorption, photoemission and detrapping energies (root mean square), which misses our bar of 0.6, though an absorption also has the attraction that these leave out. The error in a change was 1.2 eV, against 2.1 for predicting none. HSE06's thermodynamic levels in two silicate glasses failed against redox potentials in melts: under 80% of pairs were in order, and changes were worse than predicting none. A melt compensates each charge and these cells don't, and the errors follow the defect's charge, by about 1 eV for each unit.", "definitions": "A level is the Fermi level at which two relaxed charges are equal in energy, whatever barrier lies between them. A vertical level keeps the atoms of its first charge, and has no attraction between electron and hole. Each method's edges are its own highest filled and lowest empty levels of the same cell with nothing added. They can be tail states, and they and the film's own traps can lie on the miscoordinated atoms that a fast quench leaves. U is the level at which a charge gains an electron less that at which it loses one. It is given only at sites where every carrier is on or beside the defect, and the spin on the V changes in both steps with no bond between anions made or broken, so its mean needn't be the difference of the mean levels. A carrier counts as spread if under about half of it lies in a sphere of 15 atoms' volume. So small a cell can't hold a shallow, hydrogen-like state. A state with no unpaired electron is spin-restricted. Each method has its own state of each charge, which is the lowest that it found, except that one with a spread carrier has to be 0.7 eV lower to count, and one with a carrier trapped elsewhere 0.5 eV. Charges that weren't tried can be lower, as the film itself can trap further carriers. A bond is any contact within 0.45 Å of the covalent radii's sum that no third atom bridges at over 80°. Formation energies have the Fermi level at the method's own valence edge, and exchange atoms with bcc V and hcp Hf. They leave out what the glass itself gained, where undoing the defect shows a gain. If the V held all the change, its formal valence would be the charge plus 4. An atom's spin or share is that in its Voronoi cell.", "charges_tried": ["+1", "0", "−1", "−2"], "site": "3 of 6", "place_angstrom": [10.28, 4.29, 8.42], "bonds_of_the_Hf_that_was_there_in_r2scan": "O at 2.04, O at 2.04, O at 2.05, O at 2.09, O at 2.12, O at 2.27 Å", "the_host_cells_atoms_by_number_of_bonds_in_r2scan": {"Al": {"4": 9, "5": 15, "6": 4}, "Hf": {"6": 4, "7": 8, "8": 2}, "O": {"2": 1, "3": 47, "4": 22}}, "structure_before_relaxing_made_from_the_r2scan_host": {"lattice_angstrom": [[10.481, 0.263, -0.038], [0.264, 10.59, -0.136], [-0.039, -0.135, 10.837]], "positions_angstrom": {"Al1": [2.54, 3.18, 4.39], "Al2": [7.61, 3.88, 3.61], "Al3": [4.09, 4.8, 6.17], "Al4": [2.14, 8.14, 10.09], "Al5": [4.67, 5.15, 3.28], "Al6": [9.76, 1.92, 10.57], "Al7": [1.59, 0.49, 8.94], "Al8": [3.72, 10.26, 3.5], "Al9": [9.7, 6.68, 6.04], "Al10": [6.31, 9.16, 2.06], "Al11": [3.95, 3.42, 10.56], "Al12": [9.69, 4.06, 1.84], "Al13": [10.24, 7.91, 8.89], "Al14": [7.59, 6.3, 1.47], "Al15": [4.96, 1.39, 8.42], "Al16": [0.6, 8.87, 3.81], "Al17": [2.54, 2.82, 7.79], "Al18": [7.03, 5.8, 5.54], "Al19": [2.71, 5.88, 8.88], "Al20": [3.35, 7.82, 2.44], "Al21": [9.65, 8.5, 0.91], "Al22": [8.26, 8.24, 3.76], "Al23": [1.1, 8.61, 6.72], "Al24": [0.82, 0.79, 4.53], "Al25": [1.73, 5.48, 1.15], "Al26": [1.81, 6.0, 4.28], "Al27": [3.59, 10.35, 6.35], "Al28": [10.05, 3.88, 5.13], "Hf29": [7.59, 8.49, 7.12], "Hf30": [4.67, 6.72, 10.85], "Hf31": [1.92, 1.95, 1.38], "Hf32": [9.55, 1.03, 7.12], "Hf33": [7.17, 3.52, 10.49], "Hf34": [4.58, 7.74, 7.24], "Hf35": [7.5, 0.05, 9.79], "Hf36": [8.48, 0.85, 2.29], "Hf37": [7.74, 6.49, 9.3], "Hf38": [5.11, 1.92, 2.23], "Hf39": [4.42, 10.18, 0.06], "Hf40": [7.05, 3.12, 7.06], "Hf41": [6.4, 0.3, 5.38], "O42": [5.92, 7.19, 5.9], "O43": [7.96, 4.56, 1.71], "O44": [9.86, 8.2, 7.03], "O45": [2.31, 8.97, 3.36], "O46": [3.54, 5.99, 7.27], "O47": [9.78, 6.16, 9.02], "O48": [5.51, 3.45, 0.78], "O49": [1.46, 7.47, 8.39], "O50": [1.8, 4.37, 8.51], "O51": [10.19, 2.38, 1.48], "O52": [0.83, 7.2, 5.14], "O53": [5.82, 8.59, 0.39], "O54": [3.98, 3.45, 3.28], "O55": [5.61, 10.54, 9.31], "O56": [8.08, 6.46, 7.06], "O57": [5.83, 0.27, 1.38], "O58": [9.23, 0.88, 9.25], "O59": [10.29, 5.06, 6.48], "O60": [0.83, 10.07, 7.77], "O61": [8.57, 6.69, 4.64], "O62": [2.51, 3.87, 0.84], "O63": [0.13, 5.12, 1.5], "O64": [9.0, 2.91, 7.6], "O65": [8.76, 10.03, 0.68], "O66": [7.3, 4.57, 8.74], "O67": [1.02, 1.2, 10.51], "O68": [7.99, 1.82, 0.42], "O69": [9.35, 3.62, 10.21], "O70": [10.23, 0.31, 3.19], "O71": [5.78, 4.56, 6.37], "O72": [2.15, 6.3, 10.61], "O73": [7.14, 7.6, 2.54], "O74": [0.38, 8.28, 10.57], "O75": [5.58, 1.7, 6.75], "O76": [7.02, 2.29, 3.01], "O77": [7.91, 10.47, 7.52], "O78": [7.94, 1.5, 5.73], "O79": [4.77, 8.89, 3.0], "O80": [2.9, 8.75, 6.54], "O81": [3.98, 2.82, 8.86], "O82": [4.47, 6.33, 1.99], "O83": [0.94, 2.09, 8.15], "O84": [2.09, 6.49, 2.61], "O85": [7.81, 9.14, 5.25], "O86": [3.59, 5.64, 4.64], "O87": [0.47, 9.8, 5.34], "O88": [3.74, 1.65, 11.16], "O89": [6.23, 7.64, 8.49], "O90": [0.09, 1.95, 5.62], "O91": [8.02, 4.15, 5.43], "O92": [2.73, 9.84, 9.73], "O93": [4.16, 5.06, 9.86], "O94": [9.83, 8.37, 2.75], "O95": [8.5, 8.55, 9.11], "O96": [3.12, 0.86, 7.83], "O97": [5.28, 9.72, 6.41], "O98": [4.96, 0.77, 4.01], "O99": [6.61, 2.11, 9.07], "O100": [3.21, 0.46, 2.07], "O101": [6.57, 5.88, 0.04], "O102": [3.09, 3.32, 6.12], "O103": [1.64, 2.03, 3.42], "O104": [3.3, 8.44, 0.77], "O105": [1.22, 4.37, 4.44], "O106": [2.6, 0.41, 5.05], "O107": [7.59, 10.04, 3.11], "O108": [8.67, 7.14, 0.4], "O109": [3.78, 7.56, 9.22], "O110": [6.33, 5.11, 3.8], "O111": [9.38, 3.67, 3.52], "V112": [10.28, 4.29, 8.42]}}, "gap_in_hse06_ev": 5.73, "gap_in_r2scan_ev": 4.53, "levels": [{"charges": "+1/0", "above_valence_edge_in_hse06_ev": 1.86, "below_conduction_edge_in_hse06_ev": 3.87, "above_valence_edge_in_r2scan_ev": 1.58}, {"charges": "0/−1", "above_valence_edge_in_hse06_ev": 2.72, "below_conduction_edge_in_hse06_ev": 3.01, "above_valence_edge_in_r2scan_ev": 2.24}, {"charges": "−1/−2", "above_valence_edge_in_hse06_ev": 4.81, "below_conduction_edge_in_hse06_ev": 0.92, "above_valence_edge_in_r2scan_ev": 4.06}], "vertical_levels": [{"from_charge": "+1", "to_charge": "0", "above_valence_edge_in_hse06_ev": 3.55, "below_conduction_edge_in_hse06_ev": 2.18}, {"from_charge": "0", "to_charge": "+1", "above_valence_edge_in_hse06_ev": 0.44, "below_conduction_edge_in_hse06_ev": 5.29}, {"from_charge": "0", "to_charge": "−1", "above_valence_edge_in_hse06_ev": 4.04, "below_conduction_edge_in_hse06_ev": 1.69}, {"from_charge": "−1", "to_charge": "0", "above_valence_edge_in_hse06_ev": 1.47, "below_conduction_edge_in_hse06_ev": 4.26}, {"from_charge": "−1", "to_charge": "−2", "above_valence_edge_in_hse06_ev": 6.0, "below_conduction_edge_in_hse06_ev": -0.27, "notes_on_hse06": ["Here it lies within the conduction band."]}, {"from_charge": "−2", "to_charge": "−1", "above_valence_edge_in_hse06_ev": 3.51, "below_conduction_edge_in_hse06_ev": 2.22}], "u_by_charge_in_hse06_ev": {"0": 0.86, "−1": 2.09}, "states_in_hse06": [{"charge": "+1", "unpaired_electrons": 0, "lowest_of_the_charges_tried_at_fermi_levels": "below 1.86 eV", "formation_energy_in_r2scan_ev": 2.54, "correction_included_in_hse06_ev": -0.02, "bonds_of_the_added_V": "O at 1.60, O at 1.76, O at 1.76, O at 1.80, O at 2.46 Å", "unpaired_electrons_tried_in_either_method": [0], "starts": {"HSE06": 2, "r²SCAN": 9}, "largest_force_ev_per_angstrom": 0.043, "relaxed_positions_of_atoms_that_moved_over_0.15_angstrom": {"Al12": [9.58, 3.99, 1.63], "Al13": [10.33, 8.66, 8.77], "Al28": [10.04, 3.91, 4.96], "Hf32": [9.73, 1.17, 7.11], "Hf41": [6.38, 0.35, 5.54], "O47": [9.84, 5.58, 8.91], "O50": [1.72, 4.27, 8.39], "O51": [10.15, 2.22, 1.45], "O58": [9.11, 0.97, 9.15], "O60": [0.69, 9.9, 7.97], "O63": [0.08, 5.08, 1.67], "O64": [9.19, 3.17, 7.73], "O69": [9.17, 3.65, 10.58], "O72": [1.91, 6.26, 10.56], "O74": [0.4, 8.49, 10.56], "O77": [7.54, 10.35, 7.62], "O78": [8.0, 1.54, 6.06], "O83": [0.98, 1.89, 7.95], "O93": [4.03, 5.05, 9.95], "O108": [8.8, 7.1, 0.32], "O111": [9.35, 3.58, 3.39], "V112": [10.43, 4.38, 8.03]}}, {"charge": "0", "unpaired_electrons": 1, "carriers": "on or beside the defect", "lowest_of_the_charges_tried_at_fermi_levels": "above 1.86 eV and below 2.72 eV", "formation_energy_in_r2scan_ev": 4.12, "bonds_of_the_added_V": "O at 1.83, O at 1.85, O at 1.87, O at 2.00, O at 2.04, O at 2.41 Å", "atoms_with_most_spin": [{"atom": "V112", "spin": 0.97}], "other_minima": [{"uncorrected_energy_over_this_in_hse06_ev": 0.16, "unpaired_electrons": 1}], "unpaired_electrons_tried_in_either_method": [1], "starts": {"HSE06": 3, "r²SCAN": 10}, "largest_force_ev_per_angstrom": 0.02, "relaxed_positions_of_atoms_that_moved_over_0.15_angstrom": {"Hf32": [9.75, 1.21, 7.1], "Hf41": [6.37, 0.34, 5.57], "O50": [1.62, 4.35, 8.54], "O58": [9.14, 0.96, 9.11], "O64": [9.12, 3.16, 7.59], "O69": [9.38, 3.67, 10.06], "O77": [7.54, 10.33, 7.58], "O78": [7.98, 1.51, 6.01]}}, {"charge": "−1", "unpaired_electrons": 2, "carriers": "on or beside the defect", "lowest_of_the_charges_tried_at_fermi_levels": "above 2.72 eV and below 4.81 eV", "formation_energy_in_r2scan_ev": 6.36, "correction_included_in_hse06_ev": 0.34, "bonds_of_the_added_V": "O at 1.96, O at 1.99, O at 2.01, O at 2.02, O at 2.18, O at 2.20 Å", "atoms_with_most_spin": [{"atom": "V112", "spin": 1.85}], "unpaired_electrons_tried_in_either_method": [0, 2], "starts": {"HSE06": 1, "r²SCAN": 13}, "largest_force_ev_per_angstrom": 0.024, "relaxed_positions_of_atoms_that_moved_over_0.15_angstrom": {"Al6": [9.8, 2.12, 10.63], "Al9": [9.73, 6.52, 5.99], "Al12": [10.05, 4.23, 2.4], "Al14": [7.76, 6.29, 1.51], "Al16": [0.73, 8.49, 3.88], "Al24": [0.76, 0.63, 4.52], "Al26": [1.81, 5.86, 4.07], "Al28": [9.57, 3.52, 5.6], "Hf32": [9.48, 1.06, 7.25], "Hf40": [6.92, 3.2, 7.17], "O43": [8.13, 4.62, 1.94], "O44": [9.93, 8.06, 6.96], "O51": [10.42, 2.8, 1.44], "O52": [0.83, 7.0, 4.96], "O58": [9.2, 1.03, 9.3], "O59": [10.39, 4.93, 6.32], "O63": [0.05, 5.34, 1.56], "O64": [9.02, 3.08, 7.42], "O66": [7.1, 4.55, 8.78], "O67": [0.96, 1.1, 10.61], "O68": [8.11, 1.9, 0.51], "O69": [9.28, 3.69, 10.02], "O70": [10.04, 0.53, 3.18], "O87": [0.53, 9.59, 5.25], "O90": [0.08, 1.73, 5.72], "O91": [7.82, 4.16, 5.48], "O102": [2.92, 3.34, 6.05], "O103": [1.68, 1.81, 3.43], "O105": [1.26, 4.27, 3.76], "O111": [9.33, 3.51, 3.81]}}, {"charge": "−2", "unpaired_electrons": 3, "carriers": "on or beside the defect", "lowest_of_the_charges_tried_at_fermi_levels": "above 4.81 eV", "formation_energy_in_r2scan_ev": 10.42, "correction_included_in_hse06_ev": 0.93, "bonds_of_the_added_V": "O at 2.06, O at 2.06, O at 2.08, O at 2.16, O at 2.35, O at 2.42 Å", "atoms_with_most_spin": [{"atom": "V112", "spin": 2.69}], "other_minima": [{"uncorrected_energy_over_this_in_hse06_ev": 0.54, "unpaired_electrons": 1, "carriers": "some trapped elsewhere in the film"}], "unpaired_electrons_tried_in_either_method": [1, 3], "starts": {"HSE06": 2, "r²SCAN": 14}, "largest_force_ev_per_angstrom": 0.028, "relaxed_positions_of_atoms_that_moved_over_0.15_angstrom": {"Al12": [9.62, 4.05, 1.64], "O59": [10.38, 5.04, 6.35], "O66": [7.15, 4.54, 8.75], "O67": [1.03, 1.34, 10.43], "O69": [9.23, 3.68, 10.46], "O83": [0.96, 2.0, 7.99]}}]}